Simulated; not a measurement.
{"formula": "C12H5N5O2S6", "space_group": "P-1", "property": "Bader charges", "method": {"name": "r²SCAN+rVV10, with Bader's analysis of the density", "program": "our DFT code", "known_error": "In our tests on over 100 crystals, our DFT code's and VASP's mean charges of an element differed by 0.01 e in the median, and by about 0.3 e at most, in perchlorates, where our DFT code's match a calculation with all the electrons."}, "notes": ["Sites are numbered by element in the order of the structure's list, and are given only where an element's atoms differ by 0.05 e or more.", "A Bader charge is not an oxidation state: in a salt it's usually smaller, and in an alloy it also counts how the atoms share the space.", "Our own script averages the atoms' charges, and gives any maximum of the density on a bond between two like atoms of a non-metal or metalloid to those atoms."], "caution": "The crystal's structure or ground state is in some doubt; see the notes after the results.", "values": {"mean_charges_e": {"C": 0.11, "H": 0.16, "O": -0.51, "N": -1.0, "S": 0.66}, "charges_of_unlike_sites_e": {"C1": -0.19, "C2": -0.19, "C3": -0.31, "C4": -0.31, "C5": -0.18, "C6": -0.19, "C7": 0.58, "C8": 0.59, "C9": 0.31, "C10": 0.59, "C11": 0.03, "C12": 0.54, "H1": 0.16, "H2": 0.16, "H3": 0.19, "H4": 0.16, "H5": 0.14, "N1": -1.32, "N2": -1.34, "N3": 0.3, "N4": -1.32, "N5": -1.33, "S1": 0.3, "S2": 0.29, "S3": 0.24, "S4": 1.4, "S5": 0.23, "S6": 1.49}, "mean_basin_volumes_Å3": {"C": 9.7, "H": 5.4, "O": 15.9, "N": 14.6, "S": 22.7}}, "structure": {"cell": {"a": 7.006, "b": 8.814, "c": 13.396, "alpha": 75.82, "beta": 77.5, "gamma": 77.47}, "sites": [["C", "2i", 0.0908, 0.19, 0.2942], ["C", "2i", 0.1379, 0.0844, 0.3795], ["C", "2i", 0.1736, 0.9191, 0.2403], ["C", "2i", 0.205, 0.8002, 0.1861], ["C", "2i", 0.2414, 0.6414, 0.0436], ["C", "2i", 0.2909, 0.5323, 0.1272], ["C", "2i", 0.2733, 0.3418, 0.6853], ["C", "2i", 0.2925, 0.2315, 0.6186], ["C", "2i", 0.3007, 0.2824, 0.7922], ["C", "2i", 0.3363, 0.0646, 0.66], ["C", "2i", 0.3546, 0.1224, 0.8303], ["C", "2i", 0.3697, 1.0134, 0.766], ["H", "2i", 0.0436, 0.3167, 0.289], ["H", "2i", 0.1456, 0.113, 0.4524], ["H", "2i", 0.2395, 0.6153, 0.9689], ["H", "2i", 0.3382, 0.4064, 0.1285], ["H", "2i", 0.3779, 0.0807, 0.9103], ["O", "2i", 0.1871, 0.5268, 0.8367], ["O", "2i", 0.3174, 0.3319, 0.9501], ["N", "2i", 0.2401, 0.493, 0.6343], ["N", "2i", 0.2739, 0.3007, 0.5203], ["N", "2i", 0.2681, 0.3869, 0.8636], ["N", "2i", 0.3556, 0.9467, 0.6107], ["N", "2i", 0.4146, 0.8543, 0.7949], ["S", "2i", 0.098, 0.1185, 0.1837], ["S", "2i", 0.1689, 0.8361, 0.0569], ["S", "2i", 0.1921, 0.8853, 0.3722], ["S", "2i", 0.2381, 0.4903, 0.5143], ["S", "2i", 0.279, 0.6, 0.24], ["S", "2i", 0.4117, 0.7843, 0.6948]], "relaxed_in": "r²SCAN+rVV10", "starting_structure": "a measured one from the Crystallography Open Database"}, "ground_state": {"method": "r²SCAN+rVV10", "program": "our DFT code", "energy_above_hull_meV_per_atom": 413, "magnetic_order": "none"}, "notes_on_the_results": {"notes": ["The remaining notes are on the crystal's structure and ground state.", "The crystal's relaxation moved far from the starting structure.", "Its volume ends 8% smaller and its cell's a ends 7% shorter than in the measured structure from which it began. The calculation leaves out thermal and zero-point expansion.", "In r²SCAN+rVV10, a gap as narrow as this crystal's is often half the real one, or less."]}, "run_times": {"this_property": ["Our DFT code, r²SCAN+rVV10 single point with Bader charges (60 atoms, 72 k-points): 77 s on 16 vCPUs (Intel Xeon)."]}}